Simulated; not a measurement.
{"formula": "TiNBr", "space_group": "Pmmn", "property": "point defect", "of": {"defect": "Al on Ti's site"}, "method": {"name": "r²SCAN+rVV10 supercell at one k-point, searched from several starting structures in PBEsol, relaxed in VASP, given its energies by single points in our DFT code, corrected for its size, and set against HSE06's band edges", "program": "VASP 6.6.1 for the supercells' structures, with our DFT code for their energies, our DFT code for the band edges and the permittivity, and pydefect 0.10.1 for the correction", "known_error": "Twenty-four acceptors' levels were 0.26 eV from measured ones on average, and mostly too deep; formation energies were 0.5 eV off for Schottky and Frenkel pairs, nearly all in halides, and a like calculation of neutral oxygen vacancies was 0.8 eV off. All those tests but the oxygen vacancies' had VASP's energies for the supercells, and not our DFT code's. The cells weren't relaxed again in our DFT code, which would usually change the energies only slightly."}, "notes": ["Charges from +3 to −1 were calculated, in a supercell of 48 atoms whose images lie 10.3 Å apart. There, at one mean-value k-point, away from Γ, VASP relaxed 18 defect structures with PBEsol, and then, with r²SCAN+rVV10, the best at each charge that the defect held. A relaxation stops, often at its first step in the second functional, once it is predicted to gain under 4 meV more in the first or 8 meV in the second, and that gain is counted. One that runs out of steps may have up to 50 meV left. The size correction (after Kumagai and Oba) uses a static permittivity of 5 to 78 by axis.", "This Al has no valence electron left to give once the defect's charge is −1, so at +3 the further holes are on the host's atoms. Only the nearest neighbours are listed, so longer bonds may be left out."], "caution": "The crystal's structure or ground state is in some doubt; see the notes after the results.", "structure": {"origin_choice": 2, "cell": {"a": 3.354, "b": 3.913, "c": 8.333}, "sites": [["Ti", "2a", 0.25, 0.25, 0.0903], ["N", "2b", 0.25, 0.75, 0.041], ["Br", "2b", 0.25, 0.75, 0.6718]], "relaxed_in": "r²SCAN+rVV10", "starting_structure": "a measured one from the Crystallography Open Database"}, "values": {"host_band_gap_eV": 1.6, "stable_charges": [3, -1], "transition_levels": [{"charges": "+3/-1", "above_valence_band_eV": 0.45, "below_conduction_band_eV": 1.15}], "formation_energy_with_fermi_level_at_valence_band_top_eV": {"+3": 0.67, "+2": 1.4, "+1": 2.44, "-1": 2.47}, "formation_energy_with_fermi_level_in_mid_gap_eV": 1.67, "growth_for_these_energies": {"chemical_potentials_from_elements_at_0_K_eV": {"Al": -2.49, "Ti": -3.19}, "in_equilibrium_with": ["solid TiBr₄ (structure by analogy)", "solid AlN from the Materials Project", "solid TiN from the Materials Project"]}}, "ground_state": {"method": "r²SCAN+rVV10", "program": "our DFT code", "energy_above_hull_meV_per_atom": 0, "magnetic_order": "none"}, "notes_on_the_results": {"notes": ["Aligned by the mean electrostatic potential, HSE06's valence-band top lies 0.35 eV below r²SCAN+rVV10's, and its conduction-band bottom 0.36 eV above r²SCAN+rVV10's, whose gap is 0.89 eV with the supercell's settings. Unless it is said below, a deep level stays put while those edges move, so its depth changes by that edge's shift.", "The formation energies and levels are from single points in our DFT code with r²SCAN+rVV10, at the same k-point, on the structures that VASP relaxed: the perfect cell's and the defect's at charges of +3, +2, +1 and −1. The elements' energies are our DFT code's too, as the chemical potentials are. The structures, the spins and the orbitals that decide which states count are VASP's. So are r²SCAN's own gap and band edges above.", "The level (+3/−1) takes more than one electron at once (negative U), and there the charge +2 lies 0.28 eV higher, +1 lies 0.87 eV higher and 0 lies 0.44 eV higher by a hydrogen-like estimate.", "At a charge of −1, it has 4 N at 1.97 to 2.02 Å and 2 Br at 2.55 Å, where Ti had 4 N at 2.00 Å and 2 Br at 2.60 Å. At a charge of +3, it has 3 N at 1.85 to 2.03 Å and 2 Br at 2.33 to 2.44 Å, where Ti had 4 N at 2.00 Å and 2 Br at 2.60 Å (of which 1 N is now 2.66 Å away), and lies 0.6 Å off the site, and one N atom has moved 1.5 Å off its site, and two N have formed a bond of 1.26 Å.", "By these energies the crystal can't form from Br₂ and N₂ at 1000 K and 1 bar (−1.08 eV for Br and −1.03 eV for N), so the growth that needs the least of those gases is taken, whether or not it is the best.", "Where this defect's charge is +3, +2 or +1, an atom has left its site, or a carrier lies some way off, so the defect has no clear centre. The size correction's point charge is then put at whichever of several places, among the defect's parts, makes the correction largest. One point charge describes so extended a defect only roughly, so those energies and their levels are less sure.", "The remaining notes are on the crystal's structure and ground state.", "At its size, the gap in r²SCAN+rVV10 is typically 20 to 40% too narrow, by our tests, and can be under half the real one."]}, "run_times": {"this_property": ["Our DFT code, r²SCAN single point, 2 runs (6 atoms): 5 s (336 k-points) and 7 s (80 k-points) on 4 vCPUs.", "Our DFT code, r²SCAN single point with band energies, 2 runs (6 atoms, 210 k-points): 4 s (bands at 12 k-points) and 13 s (bands at 219 k-points) on 4 vCPUs.", "Our DFT code, HSE06 single point (6 atoms, 128 k-points): 12 s on 16 vCPUs (Intel Xeon).", "Our DFT code, r²SCAN single point with band energies (6 atoms, 216 k-points, bands at 4 k-points): 7 s on 4 vCPUs (Intel Xeon).", "Our DFT code, r²SCAN DFPT Γ-point phonons, permittivity and Born charges with their ground state (6 atoms, 210 k-points, 1,666-point k-mesh for the density and further k-points of its own for the field's response): 2.3 min on 16 vCPUs (Intel Xeon).", "pydefect, finite-size charge corrections, 23 runs: 2 to 3 s each on 4 vCPUs, summing to 49 s.", "Our DFT code, r²SCAN+rVV10 single point, 5 runs (48 atoms, 1 k-point): from 19 s to 32 s (spin-polarised, charged cell) on 4 vCPUs (Intel Xeon), summing to 2.1 min.", "Our DFT code, r²SCAN+rVV10 single point with band energies (6 atoms, 216 k-points, bands at 4 k-points): 7 s on 4 vCPUs (Intel Xeon).", "Its runs, timed or not, include those on the perfect crystal, and any on an element, but not those behind its hull of competing phases."]}}